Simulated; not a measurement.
{"material": "amorphous B₀.₆Ti₀.₄O₁.₇ on GaAs", "family": "amorphous insulators on silicon, germanium and other cubic channels", "design": {"channel": "GaAs", "host": "B", "guest": "Ti", "share": 0.4, "nitrogen": 0}, "what": "one cell of amorphous B₀.₆Ti₀.₄O₁.₇", "formula": "Ti17B26O73", "method": "Quenched from the melt with the learned potential PET-MAD, which also gave the vibrations, and relaxed with its cell in r²SCAN (our DFT code). The gap with vibrations is from one snapshot, so its difference from the gap at rest is noisy. A gap is at Γ. It passes over one filled level for every 20 anions, and up to as many empty ones that are spread over fewer than ten atoms. The optical permittivity is from r²SCAN in VASP.", "check_against_measurements": {"summary": "This method failed its check, against internal photoemission from one group on 12 channels and photoemission from seven groups on silicon. Between channels, a change in the insulator's conduction edge over the channel's valence edge was 0.68 eV off (root mean square), where 0.5 was allowed and predicting no change gives 0.70. A change of insulator was 0.69 eV off for electrons, against 0.64, and 0.87 for holes, against 0.92. Without silica, both were about twice as far off as predicting no change. Against internal photoemission, the conduction edges of insulators other than silica lay 0.5 eV too low on silicon, on average, and 0.5 eV too high on germanium. Barriers for holes were 0.7 eV too high on average, and Al₂O₃'s and HfO₂'s on silicon 0.9 to 2.3 eV too high. Nine of the alloy channels weren't compared, SiGe among them. The channel's gap, which the barrier for electrons subtracts, is unchecked, as are the density, the permittivity and the bonds.", "properties": {}}, "caveats": ["By our own rule, a cell is partly crystallised if its cations' strongest Bragg peak is over half a perfect crystal's. Glassy ones have 0.15 to 0.4 of it, and some lie between.", "The hybrid's gaps of these glasses can miss those of real films by about 2 eV either way. Silica's is 9.9 eV against a measured 8.9 (Afanas'ev and Stesmans, 2000)."], "quench_ps": 14.7, "partly_crystallised": false, "density_g_cm3": 2.284, "optical_permittivity_zz": 2.899, "gap_ev": {"r2scan": 4.002, "hse06": 5.145, "dielectric_dependent_pbe0": 6.895, "dielectric_dependent_pbe0_with_vibrations": 6.598}, "cations": {"B": {"anions_around": 3.038, "median_bond_angstrom": 1.368}, "Ti": {"anions_around": 4.765, "median_bond_angstrom": 1.833}}, "largest_force_left_ev_angstrom": 0.041, "structure_from_learned_potential": {"lattice_angstrom": [[11.814, 0.0, 0.0], [0.0, 11.814, 0.0], [0.0, 0.0, 11.814]], "sites_fractional": [["O", 0.7179, 0.9062, 0.8798], ["B", 0.6241, 0.1372, 0.9315], ["O", 0.8756, 0.7305, 0.6056], ["O", 0.285, 0.8691, 0.7082], ["B", 0.2568, 0.9773, 0.6861], ["O", 0.0185, 0.3308, 0.9448], ["Ti", 0.0225, 0.7012, 0.1255], ["Ti", 0.8698, 0.9188, 0.2975], ["Ti", 0.2531, 0.4149, 0.5508], ["O", 0.9018, 0.1499, 0.8287], ["O", 0.0376, 0.1937, 0.13], ["B", 0.4146, 0.3163, 0.9449], ["O", 0.17, 0.3543, 0.7074], ["Ti", 0.603, 0.8219, 0.2829], ["O", 0.7747, 0.9084, 0.0738], ["Ti", 0.9761, 0.1863, 0.9637], ["B", 0.1245, 0.0838, 0.558], ["B", 0.5178, 0.0801, 0.5656], ["O", 0.697, 0.4761, 0.8122], ["Ti", 0.2478, 0.5428, 0.0802], ["O", 0.4431, 0.2541, 0.0392], ["O", 0.136, 0.1386, 0.4571], ["O", 0.8369, 0.2272, 0.0548], ["O", 0.2682, 0.0665, 0.7717], ["O", 0.9612, 0.5963, 0.4177], ["Ti", 0.9314, 0.0429, 0.7249], ["O", 0.0893, 0.9924, 0.8103], ["O", 0.7685, 0.4684, 0.314], ["Ti", 0.2534, 0.7456, 0.6158], ["O", 0.7267, 0.8932, 0.34], ["O", 0.346, 0.2716, 0.8597], ["Ti", 0.171, 0.1398, 0.1842], ["O", 0.2057, 0.0049, 0.5867], ["O", 0.6176, 0.0325, 0.6021], ["O", 0.5239, 0.9284, 0.2101], ["O", 0.5953, 0.459, 0.6431], ["O", 0.9606, 0.3405, 0.2903], ["B", 0.512, 0.0416, 0.1923], ["Ti", 0.0263, 0.9097, 0.9398], ["O", 0.2376, 0.4113, 0.0004], ["O", 0.4241, 0.0707, 0.1233], ["B", 0.3772, 0.5552, 0.7079], ["B", 0.3066, 0.5591, 0.3318], ["O", 0.7584, 0.7522, 0.7662], ["B", 0.1493, 0.8895, 0.1483], ["B", 0.7954, 0.8498, 0.8154], ["Ti", 0.922, 0.491, 0.3084], ["O", 0.951, 0.8583, 0.4114], ["O", 0.2315, 0.2171, 0.3038], ["O", 0.7342, 0.1283, 0.4677], ["O", 0.1146, 0.743, 0.5609], ["B", 0.7118, 0.3686, 0.3212], ["O", 0.9431, 0.7876, 0.0074], ["O", 0.7524, 0.2695, 0.2698], ["B", 0.6676, 0.6754, 0.0821], ["B", 0.0767, 0.3996, 0.652], ["O", 0.0931, 0.5004, 0.8471], ["O", 0.8956, 0.0741, 0.2713], ["O", 0.2881, 0.5061, 0.4334], ["O", 0.4484, 0.6026, 0.7821], ["B", 0.6802, 0.5106, 0.7025], ["B", 0.5053, 0.3923, 0.6657], ["O", 0.1315, 0.6317, 0.0442], ["B", 0.7203, 0.9555, 0.9843], ["B", 0.7605, 0.2905, 0.9899], ["O", 0.1182, 0.7941, 0.207], ["O", 0.8877, 0.8003, 0.1934], ["O", 0.2648, 0.1709, 0.07], ["O", 0.5057, 0.2816, 0.6883], ["O", 0.4711, 0.4149, 0.9284], ["O", 0.7411, 0.5911, 0.6485], ["Ti", 0.1567, 0.3573, 0.8805], ["O", 0.5776, 0.1202, 0.2435], ["B", 0.1633, 0.0823, 0.8251], ["B", 0.4159, 0.723, 0.4104], ["O", 0.6235, 0.7081, 0.1839], ["O", 0.5103, 0.1365, 0.4657], ["O", 0.534, 0.1181, 0.8602], ["O", 0.4277, 0.0743, 0.6385], ["O", 0.3717, 0.6114, 0.0223], ["B", 0.2168, 0.2106, 0.4172], ["O", 0.1508, 0.886, 0.0309], ["B", 0.7937, 0.6906, 0.675], ["B", 0.7908, 0.4693, 0.8803], ["O", 0.9033, 0.8956, 0.8027], ["B", 0.9868, 0.4848, 0.806], ["O", 0.3974, 0.4475, 0.6572], ["B", 0.7224, 0.0659, 0.5638], ["O", 0.6637, 0.0547, 0.0017], ["O", 0.2591, 0.5216, 0.2339], ["O", 0.6711, 0.2433, 0.9343], ["O", 0.8898, 0.5241, 0.8559], ["Ti", 0.4842, 0.5655, 0.9329], ["O", 0.7856, 0.4022, 0.9749], ["O", 0.3514, 0.7496, 0.5026], ["Ti", 0.9765, 0.7284, 0.4918], ["O", 0.8124, 0.0361, 0.6307], ["O", 0.964, 0.5727, 0.1879], ["O", 0.6067, 0.6096, 0.0086], ["O", 0.0986, 0.4269, 0.5414], ["Ti", 0.4278, 0.168, 0.7633], ["O", 0.2775, 0.2787, 0.4906], ["O", 0.518, 0.773, 0.4005], ["B", 0.3797, 0.166, 0.0783], ["O", 0.9763, 0.4283, 0.7028], ["O", 0.6161, 0.3473, 0.382], ["B", 0.8355, 0.8024, 0.0793], ["O", 0.7718, 0.7058, 0.0477], ["O", 0.2768, 0.5988, 0.6716], ["O", 0.0335, 0.1036, 0.6238], ["Ti", 0.896, 0.2175, 0.2168], ["O", 0.3772, 0.6515, 0.3277], ["O", 0.1318, 0.1759, 0.8809], ["Ti", 0.6237, 0.1884, 0.3735], ["O", 0.9723, 0.0256, 0.0058], ["O", 0.1675, 0.9878, 0.206]]}, "structure_after_r2scan": {"lattice_angstrom": [[12.364, -0.195, -0.342], [-0.195, 11.384, 0.051], [-0.342, 0.051, 11.702]], "sites_fractional": [["O", 0.7328, 0.8996, 0.8859], ["B", 0.6315, 0.1302, 0.9377], ["O", 0.8946, 0.7179, 0.6219], ["O", 0.2805, 0.8718, 0.7055], ["B", 0.2447, 0.9823, 0.6891], ["O", 0.0194, 0.3444, 0.9475], ["Ti", 0.0326, 0.6989, 0.1288], ["Ti", 0.8649, 0.9084, 0.2964], ["Ti", 0.2519, 0.4274, 0.553], ["O", 0.9093, 0.1564, 0.8264], ["O", 0.0387, 0.1996, 0.1349], ["B", 0.4206, 0.3125, 0.9592], ["O", 0.163, 0.3662, 0.7052], ["Ti", 0.6034, 0.8093, 0.2771], ["O", 0.7872, 0.8987, 0.0844], ["Ti", 0.9825, 0.1933, 0.9665], ["B", 0.1097, 0.0867, 0.5584], ["B", 0.5155, 0.0872, 0.5724], ["O", 0.6953, 0.4807, 0.799], ["Ti", 0.251, 0.552, 0.0755], ["O", 0.4373, 0.2497, 0.0585], ["O", 0.1208, 0.1521, 0.4614], ["O", 0.8473, 0.228, 0.0476], ["O", 0.2589, 0.0717, 0.7746], ["O", 0.95, 0.5957, 0.4179], ["Ti", 0.9265, 0.0433, 0.7251], ["O", 0.0893, 0.9932, 0.8209], ["O", 0.7746, 0.4625, 0.2836], ["Ti", 0.2575, 0.7514, 0.6021], ["O", 0.7264, 0.8845, 0.3322], ["O", 0.3648, 0.2627, 0.8658], ["Ti", 0.1676, 0.1466, 0.1944], ["O", 0.1899, 0.0095, 0.5889], ["O", 0.6119, 0.0424, 0.6167], ["O", 0.5347, 0.9054, 0.1769], ["O", 0.5793, 0.4751, 0.6345], ["O", 0.9568, 0.3339, 0.3007], ["B", 0.5081, 0.0206, 0.1811], ["Ti", 0.0245, 0.9079, 0.9468], ["O", 0.241, 0.4238, 0.9814], ["O", 0.4143, 0.0513, 0.1225], ["B", 0.3759, 0.5565, 0.7089], ["B", 0.3076, 0.5617, 0.3264], ["O", 0.7621, 0.7516, 0.7575], ["B", 0.1457, 0.887, 0.1727], ["B", 0.8012, 0.8468, 0.8172], ["Ti", 0.9207, 0.4885, 0.3026], ["O", 0.942, 0.8592, 0.4224], ["O", 0.2272, 0.2278, 0.3165], ["O", 0.723, 0.1178, 0.4699], ["O", 0.1213, 0.7409, 0.5498], ["B", 0.719, 0.358, 0.2973], ["O", 0.9403, 0.779, 0.0119], ["O", 0.755, 0.2534, 0.2545], ["B", 0.6735, 0.6671, 0.0865], ["B", 0.0769, 0.4095, 0.6383], ["O", 0.0791, 0.5191, 0.8337], ["O", 0.9003, 0.0654, 0.2707], ["O", 0.2906, 0.5107, 0.4306], ["O", 0.4395, 0.6108, 0.7885], ["B", 0.6731, 0.5182, 0.6885], ["B", 0.5018, 0.3979, 0.6697], ["O", 0.1355, 0.6366, 0.0437], ["B", 0.7335, 0.948, 0.9921], ["B", 0.7715, 0.2912, 0.9807], ["O", 0.1233, 0.7846, 0.231], ["O", 0.9005, 0.7861, 0.2018], ["O", 0.2634, 0.1671, 0.0863], ["O", 0.5145, 0.2866, 0.7017], ["O", 0.4699, 0.4206, 0.9511], ["O", 0.7376, 0.5937, 0.6307], ["Ti", 0.1423, 0.3748, 0.8729], ["O", 0.568, 0.0992, 0.246], ["B", 0.1617, 0.0889, 0.829], ["B", 0.4138, 0.7367, 0.404], ["O", 0.6369, 0.6855, 0.1932], ["O", 0.5108, 0.144, 0.469], ["O", 0.5386, 0.1078, 0.8713], ["O", 0.4271, 0.078, 0.6387], ["O", 0.3714, 0.6294, 0.0291], ["B", 0.2084, 0.2181, 0.429], ["O", 0.1377, 0.8809, 0.0539], ["B", 0.8011, 0.6868, 0.6716], ["B", 0.7933, 0.4722, 0.858], ["O", 0.9055, 0.8947, 0.8075], ["B", 0.9802, 0.4953, 0.7811], ["O", 0.3953, 0.4444, 0.6652], ["B", 0.7118, 0.0639, 0.5733], ["O", 0.6768, 0.0467, 0.0078], ["O", 0.261, 0.5158, 0.2282], ["O", 0.6762, 0.2424, 0.9368], ["O", 0.8841, 0.5288, 0.8207], ["Ti", 0.4744, 0.5767, 0.9427], ["O", 0.8014, 0.4038, 0.9547], ["O", 0.3517, 0.7668, 0.4922], ["Ti", 0.9773, 0.7257, 0.4994], ["O", 0.801, 0.0317, 0.6401], ["O", 0.9785, 0.5611, 0.1829], ["O", 0.6028, 0.6263, 0.0006], ["O", 0.104, 0.4378, 0.5295], ["Ti", 0.4372, 0.1661, 0.7715], ["O", 0.2726, 0.2797, 0.5096], ["O", 0.5143, 0.7855, 0.3956], ["B", 0.373, 0.1561, 0.0896], ["O", 0.9779, 0.4334, 0.6787], ["O", 0.629, 0.343, 0.3591], ["B", 0.844, 0.7881, 0.0871], ["O", 0.7762, 0.6891, 0.0587], ["O", 0.281, 0.5971, 0.6592], ["O", 0.0209, 0.0953, 0.6192], ["Ti", 0.8959, 0.2124, 0.215], ["O", 0.3745, 0.6596, 0.3209], ["O", 0.1332, 0.1879, 0.8816], ["Ti", 0.6176, 0.1802, 0.3716], ["O", 0.9731, 0.0254, 0.0096], ["O", 0.1641, 0.9907, 0.228]]}, "run_times": ["r²SCAN and HSE06 on the channel's crystal in our DFT code (8 atoms): 46 s on 16 vCPUs (Intel Xeon).", "melt, quench and vibrations of the glass with PET-MAD, 6 runs (116 atoms): 2,432 to 7,744 s each on 4 vCPUs (AMD EPYC).", "r²SCAN relaxation of the glass in our DFT code, 6 runs (116 atoms): 230 to 611 s each on 16 vCPUs (AMD EPYC, Intel Xeon).", "levels of the glass in our DFT code, once with HSE06 and twice with dielectric-dependent PBE0, 6 runs (116 atoms): 297 to 753 s each on 16 vCPUs (AMD EPYC, Intel Xeon).", "melt and quench of the insulator on the channel with PET-MAD, 10 runs (254 atoms): 1,194 to 2,046 s each on 16 vCPUs (AMD EPYC, Intel Xeon).", "r²SCAN relaxation of the stack in our DFT code, 10 runs (254 atoms): 349 to 674 s each on 16 vCPUs (AMD EPYC, Intel Xeon)."]}